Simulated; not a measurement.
{"material": "amorphous SiO₂/largely crystalline HfO₂ with an oxide layer of 75% Y and 25% Sr", "family": "dipole layers between amorphous silica and largely crystalline hafnia", "design": {"dopant": "Sr", "codopant": "Y", "share": 75}, "added_cations_1e14_per_cm2": {"Sr": 1.81, "Y": 5.44}, "method": "Learned potentials made this structure. NEP89 quenched the two films, and PET-MAD relaxed them, and then, with every mass set to 25 u, melted the middle of the stack at 5000 K, held it at 3200 K for 4.5 ps, cooled it to 1400 K in 9 ps and then to 100 K, and relaxed it. r²SCAN at 500 eV (PAW, Γ point, dipole correction) then relaxed it for up to 12 steps, towards 0.12 eV/Å. Atoms tagged 0 stayed where the potentials put them, and those tagged 2 moved as one body. The undoped stacks' and crystalline oxides' values were calculated beforehand in the DFT code, with the same PAW files. A threshold shift is the vacuum step of a blank, which is the same stack with a layer of HfO₂, less this stack's.", "check_against_measurements": "This method missed its check: for six elements, differences between mean shifts were 0.32 V off, where 0.25 was allowed and predicting no change gives 0.44. That supports a large change's direction, and not its size. The other quantities are unchecked. Measured with Sr alone, in other stacks: the most negative of five caps of unknown dose (Kirsch et al., Applied Physics Letters, 2008), whose shifts were 0.25 to 0.6 V in size (Sivasubramani et al., VLSI Symposium 2007). Measured with Y alone, in other stacks: −0.14 V for 0.1 nm of its oxide, and −0.22 V for 0.7 nm (Zheng et al., IEEE Transactions on Electron Devices, 2022).", "limits": "There is no silicon channel, gate metal or fixed charge, and the layer was put at the interface by hand. The potentials have no explicit long-range electrostatics. PET-MAD's energies favour large dipoles more than r²SCAN's do, so it probably exaggerates differences between layers. The slab's free faces can set its gap. The melt's height is fixed by an assumed volume for each oxide, which the added thickness mostly repeats.", "note": "This is one small glass. Its step scatters from glass to glass by 0.6 to 1.2 V, depending on the layer, so only the mean of many is a prediction. A state's shares are as the DFT code divides it among the atoms, and another division would give other shares.", "zero_of_the_shifts": "The blank only adds HfO₂ to HfO₂, which should shift nothing, yet its vacuum step lies 0.26 ± 0.05 V from that of the stack with no layer, for an unknown cause. So the zero of these shifts is unsure by about that much, and those from the blank were mostly more negative than the measured ones.", "threshold_shift_of_all_cells_V": {"mean": -0.587, "standard_error": 0.08, "cells": 128, "mean_from_the_stack_with_no_layer": -0.322}, "r2SCAN": {"vacuum_step_hafnia_less_silica_eV": -0.131, "slab_gap_eV": 3.913, "highest_filled_state_shares": {"O": 0.95, "Si": 0.02, "Hf": 0.01, "Y": 0.01, "Sr": 0.02}, "lowest_empty_state_shares": {"O": 0.64, "Si": 0.33, "Hf": 0.0, "Y": 0.02, "Sr": 0.0}, "threshold_shift_V": -1.458, "largest_force_left_eV_per_angstrom": 0.564, "dopants": {"Sr": {"effective_coordination_number": 4.33, "oxygen_bond_angstrom": 2.475, "share_of_its_oxygens_on_Si": 0.44, "share_of_its_oxygens_on_Hf": 0.67}, "Y": {"effective_coordination_number": 5.58, "oxygen_bond_angstrom": 2.273, "share_of_its_oxygens_on_Si": 0.38, "share_of_its_oxygens_on_Hf": 0.62}}, "Si_O_Si_bridges": 42, "oxygens_on_one_Si": 11, "O_O_bonds": 0}, "structure_from_the_learned_potentials": {"cell_angstrom": [10.5, 10.5, 29.0], "elements": "O Si O O Si O O O O O O O Si Si O O Si Si O O Si O O O O O O Si Si O Si Si O Si Si Si O Si O O O Si Si O O O O O Si Si O O Si Si O O O O O O Si O O O O Si O O O O Si O O O O Hf O O Hf O O O O O O O Hf O O O O O O Hf O O O O Hf O O O Hf Hf O O Hf Hf O O O O O O O O Hf O Hf O Hf Hf O Hf O Hf O Hf O Hf Hf O Hf O O Hf O Hf Hf O O Hf O Hf O O Y O Sr Sr O Y O Y O O Y O O Y O Y O", "tags": "1110101000100111000001001001111110110001010111110001001000010100101100101222221122111122212121221122121111222111111212221222212121112121222112111111111111111111111", "positions_angstrom": [[7.18, 4.0, 14.215], [1.962, 7.528, 11.816], [9.456, 2.218, 11.454], [10.174, 3.996, 5.158], [6.23, 9.259, 16.211], [6.128, 1.006, 5.636], [5.558, 1.874, 9.976], [4.032, 7.667, 8.259], [0.287, 7.834, 7.474], [8.171, 8.088, 7.824], [4.536, 0.018, 12.839], [9.475, 1.37, 5.549], [5.433, 10.312, 6.53], [3.645, 4.194, 9.441], [9.902, 8.551, 9.783], [9.31, 10.228, 11.752], [9.619, 8.668, 8.224], [2.504, 10.096, 6.792], [2.319, 4.42, 5.536], [2.261, 8.677, 5.99], [0.765, 8.012, 5.93], [6.927, 7.026, 9.901], [1.303, 0.606, 6.419], [10.314, 9.224, 5.319], [8.474, 7.794, 11.879], [5.412, 8.695, 6.213], [7.575, 3.194, 5.46], [7.817, 5.151, 13.288], [4.467, 9.206, 11.975], [5.14, 4.453, 9.89], [6.962, 7.291, 11.504], [8.359, 1.006, 11.353], [9.987, 4.163, 9.823], [4.936, 7.294, 6.955], [5.833, 3.247, 10.84], [9.018, 3.71, 11.051], [6.409, 2.52, 7.762], [6.594, 1.3, 8.824], [6.242, 6.45, 7.402], [2.575, 3.926, 10.509], [8.523, 5.543, 8.382], [9.681, 8.723, 11.352], [10.264, 0.127, 6.203], [7.896, 0.907, 9.737], [0.952, 3.553, 13.779], [3.232, 8.251, 12.539], [6.73, 5.918, 12.334], [5.863, 8.353, 11.974], [9.132, 2.937, 5.866], [0.816, 5.0, 5.79], [6.099, 10.469, 8.013], [2.228, 7.687, 10.186], [6.217, 2.586, 6.137], [9.75, 4.507, 8.256], [9.11, 4.726, 12.324], [9.269, 3.171, 7.471], [0.504, 5.069, 7.388], [4.152, 6.164, 6.079], [0.719, 6.55, 5.226], [4.158, 9.412, 10.37], [3.755, 4.588, 6.309], [5.032, 3.207, 12.224], [2.544, 9.824, 8.384], [3.454, 4.271, 7.873], [0.54, 8.338, 12.16], [7.463, 6.754, 8.395], [5.553, 0.244, 15.941], [7.202, 1.18, 12.417], [3.888, 0.28, 6.389], [4.923, 3.544, 5.811], [3.228, 8.648, 9.302], [9.679, 10.195, 7.666], [2.723, 5.312, 14.99], [2.842, 2.464, 21.822], [0.117, 2.456, 22.017], [4.247, 7.706, 22.312], [2.875, 0.707, 23.773], [8.126, 0.708, 23.773], [10.474, 4.352, 18.169], [1.515, 0.9, 19.344], [0.11, 5.952, 22.021], [8.12, 4.207, 23.788], [1.482, 4.105, 19.643], [6.712, 7.75, 19.927], [3.9, 2.691, 18.072], [3.91, 6.008, 18.179], [9.494, 4.203, 22.312], [2.871, 4.204, 23.782], [0.436, 0.701, 23.832], [1.481, 3.349, 16.941], [2.834, 5.95, 21.825], [6.545, 9.357, 17.914], [8.084, 5.95, 21.827], [7.877, 5.966, 19.744], [8.093, 2.466, 21.826], [0.117, 9.451, 22.013], [6.786, 4.232, 20.036], [3.97, 7.671, 20.177], [1.584, 2.455, 23.404], [8.123, 7.704, 23.778], [1.447, 7.694, 20.005], [5.682, 7.71, 23.842], [5.238, 7.678, 18.491], [10.395, 0.45, 18.166], [5.292, 4.359, 16.467], [9.3, 4.27, 20.043], [4.247, 4.207, 22.312], [6.835, 2.458, 23.409], [5.363, 9.455, 22.02], [6.654, 2.667, 18.099], [9.291, 0.622, 20.1], [1.217, 6.079, 18.059], [9.603, 4.363, 16.17], [4.006, 4.239, 20.181], [9.134, 6.045, 18.109], [0.432, 7.704, 23.837], [5.367, 4.238, 18.547], [5.686, 0.707, 23.834], [9.498, 7.702, 22.309], [5.68, 4.207, 23.841], [7.833, 9.493, 19.696], [4.252, 0.709, 22.308], [2.871, 7.703, 23.779], [6.83, 5.956, 23.412], [5.368, 2.459, 22.019], [7.991, 2.463, 19.644], [5.36, 5.958, 22.026], [2.597, 9.481, 19.66], [2.841, 9.454, 21.824], [2.566, 5.952, 19.701], [0.002, 7.674, 18.543], [10.405, 0.565, 16.169], [1.583, 9.451, 23.404], [9.178, 9.31, 18.163], [8.093, 9.454, 21.825], [2.706, 2.486, 19.724], [0.429, 4.202, 23.838], [9.504, 0.703, 22.307], [6.833, 9.455, 23.406], [3.928, 0.742, 20.15], [8.515, 6.172, 14.355], [1.579, 5.951, 23.408], [9.261, 7.669, 20.186], [3.378, 3.832, 16.109], [7.488, 8.968, 15.333], [9.554, 2.409, 18.196], [7.502, 5.201, 16.136], [5.235, 7.946, 16.355], [2.784, 7.509, 16.177], [9.635, 9.173, 14.758], [3.683, 2.69, 14.584], [5.276, 0.806, 18.189], [1.749, 6.067, 12.436], [0.304, 5.714, 14.325], [3.926, 9.322, 18.222], [1.221, 9.257, 18.062], [0.096, 2.587, 15.455], [7.413, 3.645, 10.714], [6.529, 5.956, 18.13], [5.56, 1.579, 13.825], [0.521, 7.44, 15.501], [2.837, 4.057, 12.887], [6.796, 0.719, 19.793]]}, "structure_after_r2SCAN": {"cell_angstrom": [10.5, 10.5, 29.0], "elements": "O Si O O Si O O O O O O O Si Si O O Si Si O O Si O O O O O O Si Si O Si Si O Si Si Si O Si O O O Si Si O O O O O Si Si O O Si Si O O O O O O Si O O O O Si O O O O Si O O O O Hf O O Hf O O O O O O O Hf O O O O O O Hf O O O O Hf O O O Hf Hf O O Hf Hf O O O O O O O O Hf O Hf O Hf Hf O Hf O Hf O Hf O Hf Hf O Hf O O Hf O Hf Hf O O Hf O Hf O O Y O Sr Sr O Y O Y O O Y O O Y O Y O", "tags": "1110101000100111000001001001111110110001010111110001001000010100101100101222221122111122212121221122121111222111111212221222212121112121222112111111111111111111111", "positions_angstrom": [[7.54, 3.698, 13.862], [1.996, 7.627, 11.8], [9.557, 2.2, 11.374], [10.174, 3.996, 5.158], [6.639, 9.132, 15.622], [6.128, 1.006, 5.636], [5.596, 1.887, 9.977], [4.032, 7.667, 8.259], [0.287, 7.834, 7.474], [8.171, 8.088, 7.824], [4.655, 0.078, 12.788], [9.475, 1.37, 5.549], [5.433, 10.312, 6.53], [3.77, 4.258, 9.411], [9.933, 8.511, 9.771], [9.358, 10.244, 11.654], [9.619, 8.668, 8.224], [2.504, 10.096, 6.792], [2.319, 4.42, 5.536], [2.261, 8.677, 5.99], [0.765, 8.012, 5.93], [6.937, 7.004, 9.911], [1.303, 0.606, 6.419], [10.314, 9.224, 5.319], [8.491, 7.802, 11.854], [5.412, 8.695, 6.213], [7.575, 3.194, 5.46], [8.026, 5.075, 13.186], [4.53, 9.264, 11.945], [5.289, 4.461, 9.793], [6.993, 7.265, 11.522], [8.436, 1.02, 11.238], [10.114, 4.14, 9.76], [4.936, 7.294, 6.955], [5.983, 3.272, 10.776], [9.162, 3.7, 10.987], [6.409, 2.52, 7.762], [6.594, 1.3, 8.824], [6.242, 6.45, 7.402], [2.7, 4.064, 10.481], [8.523, 5.543, 8.382], [9.688, 8.724, 11.33], [10.264, 0.127, 6.203], [7.951, 0.917, 9.639], [1.266, 3.601, 13.316], [3.216, 8.422, 12.564], [6.862, 5.891, 12.372], [5.813, 8.256, 11.96], [9.132, 2.937, 5.866], [0.816, 5.0, 5.79], [6.099, 10.469, 8.013], [2.254, 7.769, 10.189], [6.217, 2.586, 6.137], [9.75, 4.507, 8.256], [9.3, 4.817, 12.15], [9.269, 3.171, 7.471], [0.504, 5.069, 7.388], [4.152, 6.164, 6.079], [0.719, 6.55, 5.226], [4.213, 9.449, 10.342], [3.755, 4.588, 6.309], [5.208, 3.297, 12.161], [2.544, 9.824, 8.384], [3.454, 4.271, 7.873], [0.552, 8.374, 12.165], [7.463, 6.754, 8.395], [5.896, 0.113, 15.528], [7.233, 1.222, 12.222], [3.888, 0.28, 6.389], [4.923, 3.544, 5.811], [3.268, 8.68, 9.294], [9.679, 10.195, 7.666], [3.094, 5.371, 14.756], [3.482, 2.224, 21.256], [0.756, 2.215, 21.451], [4.886, 7.465, 21.746], [3.514, 0.467, 23.207], [8.766, 0.467, 23.208], [11.116, 4.052, 17.811], [2.132, 0.636, 18.881], [0.75, 5.712, 21.455], [8.76, 3.966, 23.222], [2.082, 3.906, 19.33], [7.311, 7.534, 19.3], [4.619, 2.449, 17.639], [4.493, 5.641, 17.585], [10.133, 3.962, 21.747], [3.51, 3.964, 23.217], [1.075, 0.46, 23.266], [2.224, 3.016, 16.851], [3.473, 5.71, 21.259], [7.125, 9.109, 17.278], [8.723, 5.71, 21.261], [8.498, 5.764, 19.198], [8.732, 2.226, 21.261], [0.756, 9.21, 21.447], [7.408, 3.984, 19.555], [4.612, 7.377, 19.574], [2.224, 2.215, 22.839], [8.762, 7.463, 23.212], [2.064, 7.471, 19.348], [6.321, 7.47, 23.276], [5.832, 7.412, 17.867], [11.042, 0.224, 17.679], [5.85, 4.021, 15.964], [9.91, 4.018, 19.561], [4.886, 3.966, 21.746], [7.474, 2.218, 22.843], [6.002, 9.215, 21.454], [7.438, 2.577, 17.478], [9.929, 0.326, 19.554], [1.84, 5.727, 17.556], [10.417, 3.929, 15.754], [4.621, 4.017, 19.658], [9.726, 5.67, 17.576], [1.071, 7.463, 23.271], [5.99, 3.992, 18.128], [6.326, 0.466, 23.269], [10.138, 7.461, 21.743], [6.319, 3.966, 23.275], [8.488, 9.222, 19.099], [4.892, 0.468, 21.742], [3.51, 7.463, 23.214], [7.47, 5.715, 22.846], [6.007, 2.219, 21.454], [8.639, 2.214, 19.128], [5.999, 5.718, 21.46], [3.19, 9.239, 19.113], [3.48, 9.214, 21.258], [3.161, 5.74, 19.181], [0.63, 7.397, 17.762], [11.12, 0.429, 15.682], [2.222, 9.21, 22.839], [9.781, 9.118, 17.499], [8.732, 9.213, 21.259], [3.278, 2.275, 19.165], [1.068, 3.962, 23.273], [10.143, 0.462, 21.741], [7.472, 9.215, 22.841], [4.545, 0.509, 19.606], [8.774, 5.891, 14.384], [2.218, 5.71, 22.843], [9.869, 7.446, 19.54], [3.872, 4.011, 15.96], [7.796, 9.056, 14.597], [10.195, 2.145, 17.776], [8.14, 4.344, 15.929], [5.683, 7.795, 15.749], [3.266, 7.796, 15.449], [10.002, 9.065, 14.673], [3.738, 2.715, 14.466], [5.846, 0.554, 17.736], [1.905, 6.169, 12.402], [0.551, 5.52, 14.221], [4.529, 9.092, 17.688], [1.86, 9.063, 17.467], [1.257, 2.325, 14.978], [7.557, 3.651, 10.619], [7.113, 5.677, 17.596], [5.77, 1.655, 13.747], [0.811, 7.284, 15.568], [3.157, 4.219, 12.728], [7.457, 0.487, 19.186]]}, "run_times": ["melt and quench of 2 cells with the learned potential PET-MAD, 64 runs (163 atoms): 2,223 to 6,086 s each on 4 vCPUs (AMD EPYC, Intel Xeon).", "r²SCAN relaxation, 128 runs (163 atoms): 107 to 1,267 s each on 16 vCPUs (AMD EPYC, Intel Xeon).", "HSE06 single point, 4 runs (163 atoms): 440 to 743 s each on 16 vCPUs (AMD EPYC)."]}